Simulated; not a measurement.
{"formula": "Cs2YbF5", "space_group": "C2/m", "property": "refractive index and optical absorption", "method": {"name": "r²SCAN by independent particles, moved to HSE06's gap, without excitons, local fields, phonons or spin–orbit coupling", "program": "dft", "known_error": "We have no test on compounds of ytterbium, and in our tests on 54 other crystals with direct gaps over 1.2 eV, it missed the refractive index measured below the gap by 3% on average."}, "notes": ["Spin–orbit coupling, which is left out, splits a partly filled f shell, and may change the gap and this spectrum markedly.", "The onsets share the error of HSE06's gap. We have no test on such magnets, and in our tests on 44 magnetic insulators of 3d metals HSE06 missed the measured gap by 0.7 eV on average.", "Coordinates of k are in the reciprocal axes of the conventional cell.", "The remaining notes are on the crystal's structure and ground state.", "r²SCAN binds trivalent Yb too weakly, by about 0.6 eV for each Yb atom beyond its usual error, and divalent YbCl₂ by 0.4, in our tests against measurement. It also puts Yb's filled 4f levels too high, which narrows the gap of a compound of divalent Yb or closes it.", "Beside the open 4f shell of trivalent Ce, Eu or Yb, the gap in r²SCAN usually opens at the 4f levels, and was 4 to 8 times too narrow in our tests on five oxides.", "With spin–orbit coupling a gap in r²SCAN is usually too narrow, so it needn't be nearer the real one than the gap without.", "r²SCAN can choose the wrong magnetic order, or give one to a crystal that really has none."], "caution": "Some of these results are doubtful; see the notes after them.", "values": {"refractive_index_at_long_wavelengths": 1.42, "electronic_permittivity": 2.02, "refractive_index_at_589_nm": 1.43, "refractive_index_at_589_nm_by_polarisation": {"at 58° from c": 1.42, "along b": 1.43, "at 28° from a": 1.43}, "birefringence_at_long_wavelengths": 0.01, "birefringence_at_589_nm": 0.01, "abbe_number": 150, "onset_of_direct_absorption_at_1_per_μm_eV": 6.64, "onset_above_band_gap_eV": 0.01, "onset_of_direct_absorption_at_10_per_μm_eV": 9.66, "direct_absorption_at_589_nm_per_μm": 0, "efficiency_of_an_ideal_solar_cell_0.5_μm_thick_by_direct_absorption_percent": 0.0}, "structure": {"cell": {"a": 14.819, "b": 6.385, "c": 8.15, "beta": 120.06}, "sites": [["Cs", "4i", 0.0211, 0, 0.7553], ["Cs", "4i", 0.3312, 0, 0.7216], ["Yb", "4i", 0.3155, 0, 0.2176], ["F", "4e", 0.25, 0.25, 0], ["F", "4i", 0.1666, 0, 0.2001], ["F", "4i", 0.4399, 0, 0.1599], ["F", "8j", 0.1328, 0.2591, 0.5797]], "relaxed_in": "r²SCAN", "starting_structure": "a guess, made by putting other elements into another crystal's structure, and relaxing or resizing it with learned potentials"}, "ground_state": {"method": "r²SCAN", "program": "dft", "energy_above_hull_meV_per_atom": 0, "magnetic_order": "ferromagnetic", "kind_of_order_is_decided_in_this_method": false}, "notes_on_the_results": {"notes": ["The shift to HSE06's gap, of 5.49 eV, is probably set by d or f levels. It would then be false for the other transitions, and this spectrum far from the real one.", "Every transition is moved up by 5.49 eV, which makes the least direct gap 6.63 eV, as in HSE06. That is also its band gap.", "The transition across r²SCAN's least direct gap, at the zone-boundary point k = (0, 0, 0.5), is forbidden or nearly so: its Kane energy 2|p|²/m is under 0.01 eV. No transition at that point up to 3.0 eV higher has a mean Kane energy of 1 eV.", "Some polarisation reaches 1 per μm at 6.63 eV, but from 6.87 to 8.65 eV none does, and only at 8.97 eV do they all. The first polarisation lies along b and the last nearly perpendicular to the ab plane, 90° apart. In between, the strongest absorption falls back to 0.00 per μm, at 7.12 eV.", "Up to 14 eV, the mean ε₂, smoothed by 0.1 eV, has peaks of 0.20 at 10.0 eV and 0.12 at 11.1 eV.", "The shift exceeds the gap that it corrects, so the strength of the absorption near the edge is uncertain. Where that absorption is strong, the index is uncertain too, even at long wavelengths. In a magnet one shift for all transitions is crude, and those within an ion's own shell, which colour many such crystals, are missing. r²SCAN misplaces the f levels of Yb, so the transitions from or to them are unreliable.", "A weaker band lies below the main absorption, and the onset at 1 per μm may be either's.", "The remaining notes are on the crystal's structure and ground state.", "The magnetic order is undecided, since the lowest states are too close to rank with confidence.", "The gap depends on the order: in r²SCAN and on the same k-points, another state, with opposed spins and no net moment, has a gap that is 0.08 eV wider."]}, "run_times": {"this_property": ["HSE06 single point with band energies (16 atoms, 30 k-points, bands at 4 k-points, spin-polarised): 13 min on 16 vCPUs (Intel Xeon).", "r²SCAN single point with independent-particle optics, 2 runs (16 atoms, 120 k-points, spin-polarised): 2.7 min (1 k-point for the optics, 33 empty bands) and 13 min (74 empty bands, k·p interpolation between the k-points) on 16 vCPUs.", "Together these used 7.8 vCPU-hours."]}}